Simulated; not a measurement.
{"formula": "Ba2UCd2As4", "space_group": "C2/m", "property": "band gap", "method": {"name": "HSE06, without phonons or spin–orbit coupling", "program": "dft", "known_error": "We have no test on such magnets, and in our tests on four magnetic dioxides of actinides HSE06 missed the measured gap by 0.3 eV on average."}, "notes": ["Whether the gap is direct is judged in the zone of the magnetic cell, which is twice as large as the crystal's primitive cell and folds its bands.", "HSE06 with spin–orbit coupling isn't set up here for magnets.", "Spin–orbit coupling, which is left out, splits a partly filled f shell, and may change this gap markedly.", "The remaining notes are on the crystal's structure and ground state.", "A partly filled 5f shell has several states in r²SCAN, and a calculation can end in one that is up to 0.1 eV per atom above the lowest, with another gap and another ranking of the magnetic orders. In our tests, r²SCAN's volumes for metals with moments on uranium ran from 4% too small to 7% too large.", "DFT can miss strong correlation in the 5f bands of uranium, so the real states at the Fermi level may be quite different.", "r²SCAN+rVV10 can give a metal moments that are too large, or that the real one lacks, and can choose the wrong order."], "caution": "The crystal's structure or ground state is in some doubt; see the notes after the results.", "structure": {"cell": {"a": 15.759, "b": 4.32, "c": 7.776, "beta": 109.88}, "sites": [["Ba", "4i", 0.1308, 0, 0.5707], ["U", "2a", 0, 0, 0], ["Cd", "4i", 0.3245, 0, 0.008], ["As", "4i", 0.2021, 0, 0.2081], ["As", "4i", 0.491, 0, 0.2457]], "relaxed_in": "r²SCAN+rVV10", "starting_structure": "a calculated one from the Alexandria database"}, "values": {"band_gap_eV": 0.75, "gap_type": "direct", "least_direct_gap_eV": 0.75, "band_gap_with_spin_orbit_eV": null}, "ground_state": {"method": "r²SCAN+rVV10", "program": "dft", "energy_above_hull_meV_per_atom": 0, "band_gap_eV": 0.0, "band_gap_with_spin_orbit_eV": 0.0, "magnetic_order": "antiferromagnetic"}, "notes_on_the_results": {"notes": ["The structure was relaxed as a metal's, since r²SCAN+rVV10 leaves it no gap.", "The remaining notes are on the crystal's structure and ground state.", "The ground state's moments on uranium are the spins alone, without the orbital moments that spin–orbit coupling brings. The real moments on uranium, and their order, may be quite different, and in many such metals they vanish."]}, "run_times": {"this_property": ["HSE06 single point with band energies, 3 runs (18 atoms, 40 k-points, spin-polarised): from 43 min (bands at 5 k-points) to 74 min (bands at 8 k-points) on 32 vCPUs (Intel Xeon), summing to 2.8 h.", "PBEsol+U single point, 2 runs (18 atoms, 12 k-points, spin-polarised): 44 s to 1.8 min each on 4 vCPUs (Intel Xeon).", "PBEsol+U search for the lowest filling of the orbitals (18 atoms, 12 k-points, spin-polarised, light settings): 8.2 min on 4 vCPUs (Intel Xeon).", "Together these used 91 vCPU-hours."]}}